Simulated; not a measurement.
{"formula": "Zn3TeSe2", "space_group": "Cc", "property": "point defect", "of": {"defect": "F on Te's site"}, "method": {"name": "HSE06 supercell at one k-point, with the atoms held where r²SCAN+rVV10 left them after a search in PBEsol, and corrected for its size", "program": "VASP 6.6.1, with our DFT code for the band gap and the permittivities, and pydefect 0.10.1 for the correction", "known_error": "Twenty donors' levels were 0.13 eV from measured ones on average, but the eight deeper than 0.1 eV were 0.3 off and the worst 1.2."}, "notes": ["Charges from +1 to −1 were calculated, in a supercell of 48 atoms whose images lie 10.8 Å apart. There, at one mean-value k-point, away from Γ, VASP relaxed twelve defect structures with PBEsol, and then, with r²SCAN+rVV10, the best at each charge that the defect held. A relaxation stops, often at its first step in the second functional, once it is predicted to gain under 4 meV more in the first or 8 meV in the second, and that gain is counted. One that runs out of steps may have up to 50 meV left. The size correction (after Kumagai and Oba) uses a static permittivity of 9.8.", "Only the nearest neighbours are listed, so longer bonds may be left out.", "The remaining notes are on the crystal's structure and ground state.", "The gap in r²SCAN+rVV10 is typically 20 to 30% too narrow, by our tests.", "With spin–orbit coupling a gap in r²SCAN+rVV10 is usually too narrow, so it needn't be nearer the real one than the gap without."], "values": {"host_band_gap_eV": 2.27, "stable_charges": [1, -1], "transition_levels": [{"charges": "+1/-1", "above_valence_band_eV": 1.75, "below_conduction_band_eV": 0.52}]}, "structure": {"cell": {"a": 7.088, "b": 12.278, "c": 7.086, "beta": 109.43}, "sites": [["Zn", "4a", 0, 0.0824, 0], ["Zn", "4a", 0.0215, 0.2409, 0.5016], ["Zn", "4a", 0.0264, 0.4066, 0.0202], ["Te", "4a", 0.3911, 0.0853, 0.1315], ["Se", "4a", 0.39, 0.2541, 0.6326], ["Se", "4a", 0.3912, 0.4172, 0.1319]], "relaxed_in": "r²SCAN+rVV10", "starting_structure": "a calculated one from the Alexandria database"}, "ground_state": {"method": "r²SCAN+rVV10", "program": "our DFT code", "energy_above_hull_meV_per_atom": 14, "magnetic_order": "none"}, "notes_on_the_results": {"notes": ["VASP then ran HSE06 on three of the defect's structures and on the perfect cell, with the atoms held. Those are the states that were stable in r²SCAN or might become so, and the hybrid hasn't tested any other charge. The valence-band top is the perfect cell's highest level, moved by r²SCAN's step from its k-point to the true top, and the gap of 2.3 eV is HSE06's by our DFT code. These values leave out spin–orbit coupling, which narrows the ground state's gap by 0.16 eV.", "As the Fermi level rises through the gap, the defect's charge goes from +1 to −1. (+1/−1) lies 1.75 eV above the valence-band top and 0.52 eV below the conduction-band bottom. It takes more than one electron at once (negative U), and there the charge 0 lies 0.50 eV higher by a hydrogen-like estimate.", "Counting from the valence-band top, the study from r²SCAN+rVV10's energies, in the same gap, has (+1/−1) at 1.57 eV.", "At a charge of +1, it has 2 Zn at 2.00 Å, where Te had 4 Zn at 2.61 Å (of which 2 Zn are now 3.58 to 3.62 Å away), and lies 0.8 Å off the site. At a charge of −1, it has 3 Zn at 2.00 to 2.78 Å, where Te had 4 Zn at 2.61 Å (of which 1 Zn is now 3.19 Å away), and lies 1.1 Å off the site, and one Zn atom has moved 1.3 Å towards the defect's site."]}, "run_times": {"this_property": ["Our DFT code, r²SCAN single point (12 atoms, 36 k-points): 19 s on 4 vCPUs (Intel Xeon Platinum 8259CL).", "Our DFT code, r²SCAN single point (12 atoms, 135 k-points): 13 s on 16 vCPUs (Intel Xeon).", "Our DFT code, r²SCAN single point with band energies (12 atoms, 36 k-points, bands at 64 k-points): 9 s on 16 vCPUs (AMD EPYC).", "Our DFT code, r²SCAN single point with band energies, 2 runs (12 atoms): 10 s (36 k-points, bands at 5 k-points) and 36 s (4×4×4 k-mesh, bands at 4 k-points) on 4 vCPUs.", "Our DFT code, HSE06 single point (12 atoms, 36 k-points): 76 s on 16 vCPUs (AMD EPYC).", "Our DFT code, r²SCAN DFPT Γ-point phonons, permittivity and Born charges with their ground state (12 atoms, 60 k-points, 6×6×6 k-mesh for the density and further k-points of its own for the field's response): 10 s on one H100 GPU.", "pydefect, finite-size charge corrections, 13 runs: 2 to 3 s each on 4 vCPUs (AMD EPYC), summing to 29 s.", "Its runs, timed or not, include those on the perfect crystal, and the semilocal search for the defect's structures."]}}